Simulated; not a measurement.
{"material": "amorphous SiO₂/largely crystalline HfO₂ with an oxide layer of 50% Dy and 50% Pr", "family": "dipole layers between amorphous silica and largely crystalline hafnia", "design": {"dopant": "Pr", "codopant": "Dy", "share": 50}, "added_cations_1e14_per_cm2": {"Dy": 3.63, "Pr": 3.63}, "method": "Learned potentials made this structure. NEP89 quenched the two films, and PET-MAD relaxed them, and then, with every mass set to 25 u, melted the middle of the stack at 5000 K, held it at 3200 K for 4.5 ps, cooled it to 1400 K in 9 ps and then to 100 K, and relaxed it. r²SCAN in our DFT code at 500 eV (PAW, Γ point, dipole correction) then relaxed it for up to 12 steps, towards 0.12 eV/Å. Atoms tagged 0 stayed where the potentials put them, and those tagged 2 moved as one body. The undoped stacks' and crystalline oxides' values were calculated beforehand in our DFT code, with the same PAW files. A threshold shift is the vacuum step of a blank, which is the same stack with a layer of HfO₂, less this stack's. The learned potential is poor for open 4f shells, so it melted Y in place of Dy, and only the DFT relaxation tells the two apart. There Dy is trivalent, with its 4f electrons held in the core, so their levels are left out of the gap. The learned potential is poor for open 4f shells, so it melted La in place of Pr, and only the DFT relaxation tells the two apart. There Pr is trivalent, with its 4f electrons held in the core, so their levels are left out of the gap.", "check_against_measurements": "This method missed its check: for six elements, differences between mean shifts were 0.32 V off, where 0.25 was allowed and predicting no change gives 0.44. That supports a large change's direction, and not its size. The other quantities are unchecked. Measured with Dy alone, in other stacks: about −0.25 V from a 1 nm cap, of which an unknown share reached the interface (Van Elshocht et al., Journal of Vacuum Science and Technology B 27, 209, 2009). No measured shift was compared for Pr.", "limits": "There is no silicon channel, gate metal or fixed charge, and the layer was put at the interface by hand. The potentials have no explicit long-range electrostatics. PET-MAD's energies favour large dipoles more than r²SCAN's do, so it probably exaggerates differences between layers. The slab's free faces can set its gap. The melt's height is fixed by an assumed volume for each oxide, which the added thickness mostly repeats.", "note": "This is one small glass. Its step scatters from glass to glass by 0.6 to 1.2 V, depending on the layer, so only the mean of many is a prediction. A state's shares are as our DFT code divides it among the atoms, and another division would give other shares.", "caution": "Some of these results are doubtful; see the notes after them.", "zero_of_the_shifts": "The blank only adds HfO₂ to HfO₂, which should shift nothing, yet its vacuum step lies 0.26 ± 0.05 V from that of the stack with no layer, for an unknown cause. So the zero of these shifts is unsure by about that much, and those from the blank were mostly more negative than the measured ones.", "threshold_shift_of_all_cells_V": {"mean": -0.549, "standard_error": 0.068, "cells": 128, "mean_from_the_stack_with_no_layer": -0.284}, "r2SCAN": {"vacuum_step_hafnia_less_silica_eV": -2.283, "slab_gap_eV": 3.539, "highest_filled_state_shares": {"Si": 0.04, "O": 0.94, "Hf": 0.0, "Pr": 0.02, "Dy": 0.0}, "lowest_empty_state_shares": {"Si": 0.0, "O": 0.4, "Hf": 0.59, "Pr": 0.0, "Dy": 0.0}, "threshold_shift_V": 0.45, "largest_force_left_eV_per_angstrom": 0.461, "dopants": {"Dy": {"effective_coordination_number": 5.21, "oxygen_bond_angstrom": 2.276, "share_of_its_oxygens_on_Si": 0.74, "share_of_its_oxygens_on_Hf": 0.39}, "Pr": {"effective_coordination_number": 5.58, "oxygen_bond_angstrom": 2.443, "share_of_its_oxygens_on_Si": 0.81, "share_of_its_oxygens_on_Hf": 0.29}}, "Si_O_Si_bridges": 36, "oxygens_on_one_Si": 24, "O_O_bonds": 0}, "structure_from_the_learned_potentials": {"cell_angstrom": [10.5, 10.5, 29.0], "elements": "Si O O O O Si O Si O O O O O O O O Si O O O O Si Si O Si Si Si Si O O O O O O O O O Si O O O Si Si O O O Si O Si Si Si Si O O Si O O O O O O O Si Si O O Si Si O Si O O Hf O O O Hf O O Hf O Hf Hf Hf O O O Hf Hf Hf O O O O O O O O O O O Hf O Hf Hf O O O Hf Hf O Hf O Hf O O O O O Hf Hf O O O O O Hf O O O O Hf Hf O Hf O O O O O O O Hf Hf O O O O Pr O Pr O Dy Dy Pr Pr Dy O O O O O O Dy", "tags": "11111001100110100000000001110111011111111100100110011011011010110000000121211111112121121212121212212222112111111121222221222111221221112222122211111111111111111111", "positions_angstrom": [[2.69, 0.024, 11.083], [6.851, 7.938, 12.16], [8.99, 2.708, 20.289], [2.326, 9.479, 12.218], [9.678, 7.772, 12.508], [8.188, 0.898, 6.683], [1.486, 5.811, 5.035], [6.078, 4.018, 16.438], [8.789, 3.388, 13.738], [5.612, 6.841, 7.031], [10.018, 4.666, 8.294], [9.553, 3.482, 11.162], [6.873, 3.455, 11.85], [2.063, 1.444, 7.655], [8.65, 8.937, 10.346], [3.98, 1.221, 5.706], [5.26, 0.381, 6.277], [0.76, 6.857, 7.35], [5.217, 0.581, 7.877], [10.128, 4.132, 5.787], [8.543, 2.496, 7.01], [6.962, 6.324, 7.83], [1.515, 7.2, 5.944], [6.756, 0.891, 5.871], [4.861, 9.972, 8.985], [3.837, 6.38, 13.384], [9.754, 1.9, 10.713], [0.856, 1.346, 15.612], [9.312, 0.175, 5.709], [5.9, 3.705, 18.038], [7.206, 1.453, 14.381], [4.573, 5.342, 12.46], [3.102, 7.544, 6.157], [8.228, 9.866, 12.951], [8.735, 0.954, 18.39], [2.82, 1.505, 11.806], [6.285, 9.489, 9.625], [1.549, 1.982, 12.706], [1.688, 10.418, 9.814], [10.418, 1.693, 9.239], [6.481, 5.656, 9.21], [5.86, 8.545, 13.398], [1.259, 4.335, 5.748], [4.125, 8.691, 8.292], [1.309, 5.743, 9.719], [7.865, 5.227, 6.964], [2.407, 1.551, 6.024], [8.398, 5.494, 12.112], [8.346, 2.422, 14.955], [0.943, 5.465, 8.171], [9.067, 4.085, 7.043], [7.757, 9.15, 9.0], [4.18, 10.48, 10.363], [0.387, 9.993, 7.574], [8.464, 8.625, 11.937], [9.739, 1.685, 15.468], [1.448, 0.438, 5.328], [8.335, 1.211, 10.777], [4.402, 7.88, 13.126], [7.754, 7.709, 8.262], [0.27, 1.408, 11.887], [8.077, 10.421, 8.029], [8.375, 3.899, 12.251], [0.065, 6.383, 15.765], [0.643, 8.482, 5.391], [5.111, 9.277, 5.952], [0.287, 9.986, 5.95], [4.492, 8.036, 6.835], [2.027, 2.975, 5.291], [0.948, 0.635, 8.575], [1.867, 4.512, 7.251], [1.621, 3.531, 13.073], [8.462, 9.694, 22.427], [6.044, 6.064, 19.555], [4.582, 9.687, 23.913], [8.691, 6.314, 20.159], [10.041, 0.797, 19.909], [8.758, 8.149, 18.312], [8.683, 9.709, 20.309], [2.077, 6.085, 18.639], [6.314, 5.646, 16.527], [4.883, 7.816, 19.731], [0.628, 0.932, 23.524], [4.945, 7.434, 16.306], [7.347, 0.945, 22.144], [3.482, 4.522, 18.219], [1.332, 5.801, 16.688], [5.879, 0.94, 23.537], [7.713, 6.374, 18.101], [3.219, 6.178, 22.433], [5.991, 9.583, 19.9], [1.773, 9.68, 23.951], [6.128, 2.666, 20.222], [4.582, 6.181, 23.915], [3.52, 6.164, 20.291], [1.774, 6.177, 23.952], [1.696, 2.614, 16.258], [7.027, 6.193, 23.965], [1.777, 2.678, 23.951], [3.528, 9.65, 20.143], [4.632, 4.437, 21.95], [0.63, 7.93, 23.528], [4.628, 0.935, 21.952], [0.629, 4.43, 23.527], [2.424, 2.717, 18.292], [3.906, 9.068, 15.771], [4.585, 2.689, 23.906], [0.175, 5.334, 14.542], [7.512, 2.606, 18.738], [10.159, 7.976, 19.824], [0.714, 6.21, 20.166], [4.823, 0.874, 19.783], [1.083, 1.364, 18.814], [9.904, 4.62, 19.887], [9.875, 0.944, 21.94], [3.482, 2.654, 20.174], [9.879, 7.938, 21.944], [4.632, 7.929, 21.955], [9.832, 9.693, 23.898], [5.878, 4.44, 23.539], [8.465, 6.193, 22.433], [6.232, 7.976, 17.878], [7.35, 7.941, 22.147], [7.028, 2.691, 23.959], [7.024, 9.691, 23.957], [0.713, 9.678, 20.044], [4.864, 4.39, 19.775], [7.357, 10.017, 16.466], [2.101, 0.93, 22.136], [9.833, 6.188, 23.906], [8.471, 4.459, 18.435], [8.463, 2.694, 22.429], [3.218, 9.681, 22.434], [0.43, 7.907, 15.237], [7.461, 9.762, 18.492], [1.071, 7.847, 18.331], [9.876, 4.442, 21.944], [2.105, 7.928, 22.143], [7.349, 4.446, 22.149], [2.101, 4.429, 22.138], [1.009, 4.114, 18.838], [9.835, 2.69, 23.9], [5.88, 7.937, 23.542], [3.217, 2.681, 22.429], [4.973, 3.227, 15.607], [6.214, 1.004, 18.237], [1.123, 10.411, 16.28], [9.078, 6.484, 16.437], [5.425, 0.722, 15.841], [1.53, 1.078, 14.111], [8.756, 8.938, 15.126], [6.416, 7.965, 14.821], [2.114, 9.771, 18.3], [2.174, 8.95, 14.285], [6.544, 1.065, 12.026], [0.417, 5.834, 11.852], [6.356, 5.657, 11.287], [3.978, 6.099, 15.036], [5.486, 10.104, 13.506], [3.654, 1.028, 18.045], [3.713, 7.477, 18.051], [7.571, 3.177, 16.24], [2.237, 6.546, 13.296], [2.15, 4.521, 14.984]]}, "structure_after_r2SCAN": {"cell_angstrom": [10.5, 10.5, 29.0], "elements": "Si O O O O Si O Si O O O O O O O O Si O O O O Si Si O Si Si Si Si O O O O O O O O O Si O O O Si Si O O O Si O Si Si Si Si O O Si O O O O O O O Si Si O O Si Si O Si O O Hf O O O Hf O O Hf O Hf Hf Hf O O O Hf Hf Hf O O O O O O O O O O O Hf O Hf Hf O O O Hf Hf O Hf O Hf O O O O O Hf Hf O O O O O Hf O O O O Hf Hf O Hf O O O O O O O Hf Hf O O O O Pr O Pr O Dy Dy Pr Pr Dy O O O O O O Dy", "tags": "11111001100110100000000001110111011111111100100110011011011010110000000121211111112121121212121212212222112111111121222221222111221221112222122211111111111111111111", "positions_angstrom": [[2.702, -0.005, 11.01], [6.99, 7.914, 11.897], [8.814, 2.515, 19.857], [2.443, 9.411, 12.111], [9.696, 7.789, 12.457], [8.188, 0.898, 6.683], [1.486, 5.811, 5.035], [5.795, 3.863, 16.069], [8.596, 3.335, 13.517], [5.612, 6.841, 7.031], [10.018, 4.666, 8.294], [9.408, 3.488, 10.998], [6.689, 3.424, 11.644], [2.063, 1.444, 7.655], [8.78, 8.996, 10.236], [3.98, 1.221, 5.706], [5.26, 0.381, 6.277], [0.76, 6.857, 7.35], [5.217, 0.581, 7.877], [10.128, 4.132, 5.787], [8.543, 2.496, 7.01], [6.962, 6.324, 7.83], [1.515, 7.2, 5.944], [6.756, 0.891, 5.871], [4.861, 9.972, 8.985], [3.615, 6.264, 12.961], [9.616, 1.908, 10.55], [0.578, 1.196, 15.325], [9.312, 0.175, 5.709], [5.663, 3.516, 17.658], [6.919, 1.411, 14.017], [4.167, 4.961, 12.261], [3.102, 7.544, 6.157], [8.221, 9.866, 12.829], [8.55, 0.773, 17.953], [2.712, 1.48, 11.693], [6.299, 9.504, 9.633], [1.384, 1.898, 12.518], [1.684, 10.37, 9.773], [10.398, 1.712, 9.143], [6.445, 5.649, 9.192], [5.823, 8.37, 13.002], [1.259, 4.335, 5.748], [4.125, 8.691, 8.292], [1.343, 5.722, 9.699], [7.865, 5.227, 6.964], [2.407, 1.551, 6.024], [8.198, 5.48, 11.98], [8.106, 2.291, 14.63], [0.943, 5.465, 8.171], [9.067, 4.085, 7.043], [7.772, 9.154, 8.974], [4.206, 10.555, 10.332], [0.387, 9.993, 7.574], [8.527, 8.659, 11.799], [9.477, 1.56, 15.181], [1.448, 0.438, 5.328], [8.204, 1.22, 10.542], [4.645, 7.417, 12.402], [7.754, 7.709, 8.262], [0.095, 1.356, 11.721], [8.077, 10.421, 8.029], [8.183, 3.886, 12.042], [-0.047, 6.128, 15.451], [0.643, 8.482, 5.391], [5.111, 9.277, 5.952], [0.287, 9.986, 5.95], [4.492, 8.036, 6.835], [2.027, 2.975, 5.291], [0.948, 0.635, 8.575], [1.867, 4.512, 7.251], [1.468, 3.433, 12.886], [8.301, 9.51, 21.988], [5.859, 5.876, 19.151], [4.42, 9.504, 23.475], [8.498, 6.156, 19.7], [9.849, 0.611, 19.47], [8.594, 7.985, 17.799], [8.507, 9.509, 19.863], [1.904, 5.912, 18.281], [6.074, 5.477, 16.151], [4.722, 7.646, 19.31], [0.467, 0.749, 23.085], [4.763, 7.313, 15.916], [7.186, 0.762, 21.705], [3.292, 4.344, 17.802], [1.183, 5.511, 16.384], [5.718, 0.756, 23.099], [7.539, 6.184, 17.688], [3.058, 5.994, 21.994], [5.815, 9.416, 19.475], [1.612, 9.496, 23.513], [5.966, 2.47, 19.81], [4.421, 5.998, 23.476], [3.352, 5.982, 19.879], [1.613, 5.994, 23.513], [1.461, 2.446, 15.952], [6.866, 6.01, 23.527], [1.616, 2.495, 23.512], [3.351, 9.479, 19.738], [4.471, 4.254, 21.511], [0.469, 7.747, 23.09], [4.467, 0.752, 21.513], [0.468, 4.247, 23.089], [2.249, 2.527, 17.922], [3.727, 8.961, 15.384], [4.424, 2.506, 23.468], [0.196, 5.19, 14.172], [7.322, 2.421, 18.301], [9.967, 7.802, 19.367], [0.502, 6.034, 19.759], [4.654, 0.699, 19.352], [0.925, 1.163, 18.438], [9.715, 4.427, 19.458], [9.714, 0.761, 21.502], [3.32, 2.47, 19.767], [9.718, 7.755, 21.506], [4.471, 7.746, 21.516], [9.671, 9.51, 23.46], [5.717, 4.256, 23.101], [8.304, 6.01, 21.994], [6.059, 7.79, 17.506], [7.189, 7.758, 21.708], [6.867, 2.508, 23.521], [6.863, 9.508, 23.518], [0.527, 9.488, 19.616], [4.683, 4.215, 19.356], [7.117, 9.83, 16.045], [1.94, 0.747, 21.697], [9.672, 6.005, 23.467], [8.27, 4.264, 18.028], [8.302, 2.511, 21.99], [3.057, 9.498, 21.996], [0.281, 7.688, 15.086], [7.269, 9.583, 18.041], [0.901, 7.651, 17.926], [9.715, 4.258, 21.505], [1.944, 7.745, 21.704], [7.188, 4.263, 21.71], [1.94, 4.246, 21.699], [0.857, 3.896, 18.54], [9.674, 2.506, 23.462], [5.72, 7.754, 23.103], [3.056, 2.498, 21.991], [4.619, 3.158, 15.249], [6.025, 0.828, 17.807], [0.81, 10.242, 15.974], [8.925, 6.15, 16.055], [5.224, 0.512, 15.434], [1.324, 0.931, 13.872], [8.617, 8.599, 14.844], [6.24, 7.764, 14.468], [1.94, 9.588, 17.914], [1.875, 8.838, 14.061], [6.384, 1.014, 11.745], [0.261, 5.725, 11.733], [6.075, 5.636, 11.227], [3.752, 6.088, 14.642], [5.351, 9.886, 13.147], [3.48, 0.845, 17.621], [3.525, 7.335, 17.662], [7.277, 2.997, 15.913], [2.102, 6.755, 12.882], [2.195, 4.281, 14.739]]}, "notes_on_the_results": {"known_limit": "Where our DFT code holds a lanthanide's 4f shell in the core, it uses pslibrary's PAW files with an added f projector. That projector was set by agreement with VASP, so a repeat in VASP isn't wholly independent. "}, "run_times": ["melt and quench of 2 cells with the learned potential PET-MAD, 64 runs (164 atoms): 3,172 to 6,674 s each on 4 vCPUs (AMD EPYC, Intel Xeon).", "r²SCAN relaxation in our DFT code, 128 runs (164 atoms): 151 to 1,107 s each on 16 vCPUs (AMD EPYC, Intel Xeon).", "HSE06 single point in our DFT code, 4 runs (164 atoms): 592 to 872 s each on 16 vCPUs (AMD EPYC, Intel Xeon)."]}